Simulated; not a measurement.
{"material": "amorphous SiO₂/largely crystalline HfO₂ with an oxide layer of 50% Sr and 50% Ti", "family": "dipole layers between amorphous silica and largely crystalline hafnia", "design": {"dopant": "Sr", "codopant": "Ti", "share": 50}, "added_cations_1e14_per_cm2": {"Sr": 3.63, "Ti": 3.63}, "method": "Learned potentials made this structure. NEP89 quenched the two films, and PET-MAD relaxed them, and then, with every mass set to 25 u, melted the middle of the stack at 5000 K, held it at 3200 K for 4.5 ps, cooled it to 1400 K in 9 ps and then to 100 K, and relaxed it. r²SCAN at 500 eV (PAW, Γ point, dipole correction) then relaxed it for up to 12 steps, towards 0.12 eV/Å. Atoms tagged 0 stayed where the potentials put them, and those tagged 2 moved as one body. The undoped stacks' and crystalline oxides' values were calculated beforehand in the DFT code, with the same PAW files. A threshold shift is the vacuum step of a blank, which is the same stack with a layer of HfO₂, less this stack's.", "check_against_measurements": "This method missed its check: for six elements, differences between mean shifts were 0.32 V off, where 0.25 was allowed and predicting no change gives 0.44. That supports a large change's direction, and not its size. The other quantities are unchecked. Measured with Sr alone, in other stacks: the most negative of five caps of unknown dose (Kirsch et al., Applied Physics Letters, 2008), whose shifts were 0.25 to 0.6 V in size (Sivasubramani et al., VLSI Symposium 2007). Measured with Ti alone, in other stacks: about +0.25 V for 1 nm of its oxide (Maeng et al., Applied Physics Letters 96, 082905, 2010).", "limits": "There is no silicon channel, gate metal or fixed charge, and the layer was put at the interface by hand. The potentials have no explicit long-range electrostatics. PET-MAD's energies favour large dipoles more than r²SCAN's do, so it probably exaggerates differences between layers. The slab's free faces can set its gap. The melt's height is fixed by an assumed volume for each oxide, which the added thickness mostly repeats.", "note": "This is one small glass. Its step scatters from glass to glass by 0.6 to 1.2 V, depending on the layer, so only the mean of many is a prediction. A state's shares are as the DFT code divides it among the atoms, and another division would give other shares.", "zero_of_the_shifts": "The blank only adds HfO₂ to HfO₂, which should shift nothing, yet its vacuum step lies 0.26 ± 0.05 V from that of the stack with no layer, for an unknown cause. So the zero of these shifts is unsure by about that much, and those from the blank were mostly more negative than the measured ones.", "threshold_shift_of_all_cells_V": {"mean": -0.597, "standard_error": 0.075, "cells": 128, "mean_from_the_stack_with_no_layer": -0.332}, "r2SCAN": {"vacuum_step_hafnia_less_silica_eV": -1.161, "slab_gap_eV": 3.395, "highest_filled_state_shares": {"O": 0.94, "Si": 0.02, "Hf": 0.02, "Ti": 0.01, "Sr": 0.01}, "lowest_empty_state_shares": {"O": 0.2, "Si": 0.01, "Hf": 0.03, "Ti": 0.76, "Sr": 0.0}, "threshold_shift_V": -0.457, "largest_force_left_eV_per_angstrom": 0.289, "dopants": {"Sr": {"effective_coordination_number": 5.09, "oxygen_bond_angstrom": 2.52, "share_of_its_oxygens_on_Si": 0.62, "share_of_its_oxygens_on_Hf": 0.25}, "Ti": {"effective_coordination_number": 3.81, "oxygen_bond_angstrom": 1.833, "share_of_its_oxygens_on_Si": 0.25, "share_of_its_oxygens_on_Hf": 0.62}}, "Si_O_Si_bridges": 44, "oxygens_on_one_Si": 8, "O_O_bonds": 0}, "structure_from_the_learned_potentials": {"cell_angstrom": [10.5, 10.5, 29.0], "elements": "O O O O Si O Si O O O O O Si O O Si Si Si O Si Si O O O Si O Si O O Si O O O Si O O O O O Si Si O O Si O O O O O Si Si O O O O O O Si Si O Si O O O Si Si O O Si O O Si O O Hf Hf O O O O O O O O O Hf Hf O Hf O Hf Hf Hf Hf O O Hf O Hf O O O O O O O O Hf Hf O Hf Hf Hf O O O Hf O O O O O O Hf O Hf O O O O O O Hf Hf O O O Hf O O O O Hf Hf Ti O O O O Ti Sr O Sr O O O O Ti Ti O O Sr Sr O", "tags": "10110000110111101011100100001110110111110001000101110100000011100101001011211212112221121211122221221211121222221122222121121111121221211112221211111111111111111111", "positions_angstrom": [[4.584, 7.867, 10.351], [8.443, 6.073, 7.807], [9.072, 5.658, 16.239], [5.186, 10.122, 11.782], [9.724, 2.888, 8.288], [2.887, 0.908, 7.992], [4.263, 3.494, 6.96], [10.034, 6.24, 5.797], [0.909, 9.185, 10.042], [7.706, 4.28, 10.012], [4.219, 4.968, 6.294], [9.183, 6.531, 10.243], [3.395, 1.822, 9.218], [4.163, 5.328, 10.707], [0.3, 7.652, 12.043], [7.697, 0.242, 5.818], [2.253, 2.478, 11.873], [8.454, 5.959, 6.174], [6.812, 1.722, 10.974], [1.526, 8.155, 11.135], [3.596, 4.444, 11.971], [3.634, 6.554, 8.155], [2.22, 6.694, 5.991], [4.264, 8.306, 15.447], [1.938, 1.7, 6.906], [7.77, 4.581, 5.583], [6.352, 8.117, 6.077], [4.83, 7.526, 5.933], [4.989, 7.749, 12.977], [5.871, 0.463, 10.533], [9.073, 2.063, 9.554], [3.028, 2.708, 6.204], [8.921, 8.861, 8.987], [8.778, 5.347, 9.248], [8.655, 2.882, 7.101], [8.891, 10.362, 13.466], [2.766, 8.857, 11.947], [4.171, 4.896, 13.412], [2.214, 1.912, 10.335], [8.128, 2.771, 10.695], [7.491, 9.409, 8.461], [9.236, 10.458, 5.374], [0.541, 7.594, 7.892], [8.197, 8.937, 13.472], [6.641, 9.567, 5.345], [3.904, 3.24, 8.553], [10.012, 4.357, 8.923], [6.721, 9.862, 9.774], [6.643, 8.289, 7.66], [3.656, 6.626, 9.792], [5.564, 8.085, 14.517], [8.998, 7.814, 14.308], [7.672, 0.173, 7.452], [6.548, 6.901, 15.046], [0.144, 10.117, 7.659], [0.609, 8.67, 5.49], [5.844, 3.1, 6.789], [0.024, 8.908, 8.74], [0.727, 7.261, 6.291], [7.322, 1.73, 5.266], [9.317, 6.974, 11.816], [8.648, 2.933, 12.177], [2.151, 6.894, 10.32], [1.306, 0.767, 5.734], [0.179, 10.134, 6.029], [4.39, 8.672, 11.769], [0.671, 2.4, 7.707], [9.083, 5.676, 12.684], [3.73, 6.478, 6.558], [7.495, 7.1, 5.531], [4.689, 1.022, 9.667], [7.357, 3.101, 6.172], [7.819, 7.194, 17.958], [10.448, 1.875, 20.055], [7.518, 7.183, 23.306], [1.097, 3.656, 19.642], [8.695, 2.015, 16.248], [8.666, 1.933, 23.734], [1.489, 8.337, 15.295], [8.992, 3.684, 21.921], [5.727, 2.039, 16.439], [10.454, 8.988, 20.046], [3.416, 5.429, 23.732], [1.018, 3.68, 21.728], [0.979, 8.932, 23.687], [1.376, 0.265, 19.453], [9.123, 1.828, 18.272], [8.667, 8.931, 23.734], [6.365, 3.673, 19.61], [6.266, 3.685, 21.722], [3.936, 8.999, 18.378], [4.047, 1.839, 17.721], [1.23, 7.204, 19.578], [7.518, 3.683, 23.308], [3.422, 8.936, 23.731], [6.225, 8.934, 23.676], [4.858, 8.935, 22.201], [7.536, 3.943, 17.842], [10.109, 8.933, 22.212], [3.421, 1.933, 23.73], [5.145, 7.281, 18.185], [3.737, 3.683, 21.913], [5.108, 5.502, 20.074], [9.022, 8.858, 16.477], [2.432, 8.926, 19.738], [3.742, 7.184, 21.921], [2.316, 5.337, 19.352], [4.857, 1.935, 22.201], [7.521, 0.182, 23.308], [0.977, 1.934, 23.689], [10.109, 1.934, 22.213], [2.271, 3.682, 23.311], [6.501, 0.231, 19.619], [7.672, 2.082, 19.706], [8.99, 7.186, 21.916], [6.221, 5.434, 23.678], [2.271, 7.183, 23.312], [6.268, 7.182, 21.72], [1.02, 7.186, 21.727], [7.639, 5.423, 19.832], [3.741, 0.186, 21.914], [10.478, 0.234, 18.007], [2.731, 0.11, 17.825], [2.276, 0.183, 23.313], [7.953, 0.152, 18.208], [6.554, 7.187, 19.647], [10.242, 3.681, 18.156], [10.384, 5.444, 20.096], [5.155, 1.88, 20.009], [0.973, 5.437, 23.68], [10.341, 7.157, 18.223], [8.663, 5.436, 23.731], [4.855, 5.433, 22.203], [4.014, 5.606, 18.299], [6.225, 1.936, 23.675], [2.629, 7.313, 17.695], [2.39, 2.19, 19.163], [9.072, 5.447, 18.339], [5.097, 8.98, 20.086], [8.994, 0.183, 21.922], [1.02, 0.182, 21.732], [6.269, 0.182, 21.721], [9.08, 8.949, 18.459], [10.105, 5.436, 22.207], [7.163, 3.068, 16.212], [7.63, 8.886, 19.924], [8.11, 8.11, 12.034], [4.19, 5.513, 16.259], [7.069, 3.65, 14.541], [8.296, 7.225, 15.918], [7.088, 1.411, 13.536], [3.106, 2.886, 16.164], [6.723, 5.385, 12.994], [5.205, 0.064, 18.058], [4.763, 3.733, 18.286], [1.922, 5.479, 15.067], [3.929, 2.816, 11.937], [2.626, 7.223, 15.766], [3.362, 4.393, 15.172], [1.418, 1.884, 13.055], [1.965, 4.178, 11.906], [10.345, 3.984, 13.69], [0.077, 10.27, 15.267], [6.667, 9.278, 14.148]]}, "structure_after_r2SCAN": {"cell_angstrom": [10.5, 10.5, 29.0], "elements": "O O O O Si O Si O O O O O Si O O Si Si Si O Si Si O O O Si O Si O O Si O O O Si O O O O O Si Si O O Si O O O O O Si Si O O O O O O Si Si O Si O O O Si Si O O Si O O Si O O Hf Hf O O O O O O O O O Hf Hf O Hf O Hf Hf Hf Hf O O Hf O Hf O O O O O O O O Hf Hf O Hf Hf Hf O O O Hf O O O O O O Hf O Hf O O O O O O Hf Hf O O O Hf O O O O Hf Hf Ti O O O O Ti Sr O Sr O O O O Ti Ti O O Sr Sr O", "tags": "10110000110111101011100100001110110111110001000101110100000011100101001011211212112221121211122221221211121222221122222121121111121221211112221211111111111111111111", "positions_angstrom": [[4.699, 7.809, 10.478], [8.443, 6.073, 7.807], [9.836, 6.185, 15.84], [5.191, 10.205, 11.748], [9.724, 2.888, 8.288], [2.887, 0.908, 7.992], [4.263, 3.494, 6.96], [10.034, 6.24, 5.797], [0.971, 9.21, 9.993], [7.67, 4.318, 9.91], [4.219, 4.968, 6.294], [9.246, 6.512, 10.244], [3.413, 1.823, 9.208], [4.253, 5.27, 10.566], [0.401, 7.692, 11.964], [7.697, 0.242, 5.818], [2.323, 2.526, 11.857], [8.454, 5.959, 6.174], [6.81, 1.817, 10.959], [1.624, 8.192, 11.075], [3.729, 4.436, 11.866], [3.634, 6.554, 8.155], [2.22, 6.694, 5.991], [4.918, 8.986, 15.615], [1.938, 1.7, 6.906], [7.77, 4.581, 5.583], [6.352, 8.117, 6.077], [4.83, 7.526, 5.933], [5.079, 8.026, 13.18], [5.907, 0.534, 10.522], [9.066, 2.086, 9.558], [3.028, 2.708, 6.204], [8.923, 8.847, 8.982], [8.789, 5.359, 9.234], [8.655, 2.882, 7.101], [9.006, 10.83, 12.813], [2.832, 8.909, 11.92], [4.392, 4.998, 13.222], [2.25, 1.934, 10.335], [8.115, 2.857, 10.656], [7.491, 9.409, 8.461], [9.236, 10.458, 5.374], [0.541, 7.594, 7.892], [8.417, 9.386, 13.037], [6.641, 9.567, 5.345], [3.904, 3.24, 8.553], [10.012, 4.357, 8.923], [6.751, 9.916, 9.774], [6.643, 8.289, 7.66], [3.751, 6.63, 9.784], [6.008, 8.581, 14.504], [9.424, 8.498, 13.928], [7.672, 0.173, 7.452], [7.11, 7.475, 14.935], [0.144, 10.117, 7.659], [0.609, 8.67, 5.49], [5.844, 3.1, 6.789], [0.024, 8.908, 8.74], [0.727, 7.261, 6.291], [7.322, 1.73, 5.266], [9.385, 7.112, 11.759], [8.64, 3.172, 12.108], [2.258, 6.921, 10.312], [1.306, 0.767, 5.734], [0.179, 10.134, 6.029], [4.462, 8.747, 11.817], [0.671, 2.4, 7.707], [9.086, 5.964, 12.784], [3.73, 6.478, 6.558], [7.495, 7.1, 5.531], [4.726, 1.036, 9.616], [7.357, 3.101, 6.172], [8.657, 7.678, 17.585], [11.299, 2.414, 19.664], [8.425, 7.692, 22.92], [1.998, 4.156, 19.25], [9.284, 2.561, 15.826], [9.572, 2.442, 23.347], [2.173, 8.9, 15.001], [9.899, 4.194, 21.534], [6.299, 2.299, 15.917], [11.355, 9.484, 19.667], [4.322, 5.939, 23.345], [1.925, 4.19, 21.342], [1.886, 9.442, 23.3], [2.236, 0.759, 19.093], [9.948, 2.398, 17.895], [9.574, 9.44, 23.348], [7.357, 4.206, 19.259], [7.173, 4.194, 21.335], [4.797, 9.475, 17.924], [4.923, 2.289, 17.562], [2.122, 7.706, 19.197], [8.425, 4.192, 22.921], [4.328, 9.446, 23.344], [7.132, 9.444, 23.289], [5.764, 9.444, 21.814], [8.616, 4.266, 17.594], [11.016, 9.443, 21.825], [4.327, 2.443, 23.344], [5.985, 7.711, 17.813], [4.644, 4.192, 21.527], [6.004, 5.936, 19.678], [9.833, 9.31, 16.108], [3.321, 9.435, 19.341], [4.648, 7.693, 21.534], [3.265, 5.77, 18.979], [5.764, 2.444, 21.814], [8.428, 0.691, 22.921], [1.883, 2.444, 23.302], [11.016, 2.443, 21.826], [3.178, 4.191, 22.924], [7.406, 0.693, 19.242], [8.564, 2.527, 19.422], [9.897, 7.696, 21.529], [7.128, 5.943, 23.292], [3.178, 7.692, 22.925], [7.174, 7.691, 21.333], [1.927, 7.695, 21.341], [8.56, 5.945, 19.443], [4.648, 0.695, 21.528], [11.318, 0.753, 17.666], [3.618, 0.656, 17.505], [3.182, 0.692, 22.926], [8.812, 0.692, 17.798], [7.418, 7.704, 19.259], [11.196, 4.194, 17.716], [11.296, 5.941, 19.693], [6.01, 2.427, 19.529], [1.88, 5.947, 23.293], [11.21, 7.676, 17.841], [9.57, 5.945, 23.344], [5.761, 5.942, 21.816], [4.927, 6.032, 17.882], [7.132, 2.445, 23.288], [3.415, 7.761, 17.442], [3.305, 2.659, 18.963], [9.99, 5.956, 17.932], [6.004, 9.437, 19.683], [9.9, 0.692, 21.535], [1.926, 0.691, 21.345], [7.175, 0.692, 21.335], [9.992, 9.509, 18.063], [11.012, 5.946, 21.82], [7.66, 3.493, 16.074], [8.542, 9.395, 19.521], [8.194, 8.291, 11.813], [4.837, 6.088, 15.792], [7.588, 4.23, 14.503], [8.99, 7.742, 15.594], [7.17, 1.782, 13.549], [3.729, 3.547, 16.262], [6.756, 5.845, 13.027], [6.095, 0.525, 17.72], [6.013, 4.281, 17.655], [2.383, 6.036, 15.092], [4.009, 2.804, 11.922], [3.2, 7.721, 15.568], [3.752, 4.874, 15.064], [1.508, 1.892, 13.029], [2.092, 4.216, 11.889], [10.162, 4.17, 13.835], [0.512, 10.58, 14.415], [6.958, 9.736, 13.83]]}, "run_times": ["melt and quench of 2 cells with the learned potential PET-MAD, 64 runs (164 atoms): 2,207 to 5,026 s each on 4 vCPUs (AMD EPYC, Intel Xeon).", "r²SCAN relaxation, 128 runs (164 atoms): 118 to 1,129 s each on 16 vCPUs (AMD EPYC, Intel Xeon).", "HSE06 single point, 4 runs (164 atoms): 443 to 894 s each on 16 vCPUs (AMD EPYC, Intel Xeon)."]}